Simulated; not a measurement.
{"formula": "Ba2BiInSe5", "space_group": "Cmc2_1", "property": "point defect", "of": {"defect": "In vacancy"}, "method": {"name": "r²SCAN+rVV10 supercell at one k-point, searched from several starting structures in PBEsol, corrected for its size, and set against HSE06's band edges", "program": "VASP 6.6.1, with our DFT code for the band edges and the permittivity, and pydefect 0.10.1 for the correction", "known_error": "This sort of defect wasn't checked systematically, but donors' levels deeper than 0.1 eV were 0.4 eV from measured ones on average, and anion vacancies' 0.6 eV; formation energies were 0.5 eV off for Schottky and Frenkel pairs, nearly all in halides, and a like calculation of neutral oxygen vacancies was 0.8 eV off."}, "notes": ["Charges from +3 to −3 were calculated, in a supercell of 54 atoms whose images lie 11.5 Å apart. There, at one mean-value k-point, away from Γ, VASP relaxed 47 defect structures with PBEsol, and then, with r²SCAN+rVV10, the best at each charge that the defect held. A relaxation stops, often at its first step in the second functional, once it is predicted to gain under 4 meV more in the first or 8 meV in the second, and that gain is counted. One that runs out of steps may have up to 50 meV left. The size correction (after Kumagai and Oba) uses a static permittivity of 16 to 37 by axis."], "caution": "Some of these results are doubtful; see the notes after them.", "structure": {"cell": {"a": 4.325, "b": 19.093, "c": 13.23}, "sites": [["Ba", "4a", 0, 0.1134, 0], ["Ba", "4a", 0, 0.129, 0.3735], ["Bi", "4a", 0, 0.2163, 0.6632], ["In", "4a", 0, 0.442, 0.2438], ["Se", "4a", 0, 0.045, 0.6322], ["Se", "4a", 0, 0.2847, 0.0177], ["Se", "4a", 0, 0.3125, 0.32], ["Se", "4a", 0, 0.3585, 0.6843], ["Se", "4a", 0, 0.4957, 0.914]], "relaxed_in": "r²SCAN+rVV10", "starting_structure": "a measured one from the Crystallography Open Database"}, "values": {"host_band_gap_eV": 1.78, "stable_charges": [3, 1, -1, -3], "further_charges_may_be_stable": true, "transition_levels": [{"charges": "+3/+1", "above_valence_band_eV": 0.23, "below_conduction_band_eV": 1.55}, {"charges": "+1/-1", "above_valence_band_eV": 0.75, "below_conduction_band_eV": 1.03}, {"charges": "-1/-3", "above_valence_band_eV": 1.07, "below_conduction_band_eV": 0.71}], "formation_energy_with_fermi_level_at_valence_band_top_eV": {"+3": 0.2, "+2": 0.49, "+1": 0.65, "0": 2.02, "-1": 2.14, "-2": 3.39, "-3": 4.29}, "formation_energy_with_fermi_level_in_mid_gap_eV": 1.25, "growth_for_these_energies": {"favours_the_defect": "most", "chemical_potentials_from_elements_at_0_K_eV": {"In": -2.01}, "in_equilibrium_with": ["solid BaSe from the Materials Project", "solid BaSe₃ from the Materials Project", "solid BaBiSe₃ from Alexandria"]}, "opposite_growth": {"chemical_potentials_from_elements_at_0_K_eV": {"In": -0.58}, "in_equilibrium_with": ["elemental Bi", "solid Ba₂In₂Se₅ from the Materials Project"], "adds_to_formation_energy_eV": 1.43}, "capture_of_a_carrier": {"charge_before": -3, "captures": "hole", "zero_phonon_line_eV": 0.89, "relaxation_energy_eV": 0.33, "mean_phonon_energy_meV": 13, "huang_rhys_factor": 25.8, "classical_barrier_to_nonradiative_capture_eV": 0.25, "emission_peak_if_radiative_eV": 0.57, "emission_width_at_300_K_eV": 0.31}}, "ground_state": {"method": "r²SCAN+rVV10", "program": "our DFT code", "energy_above_hull_meV_per_atom": 0, "magnetic_order": "none"}, "notes_on_the_results": {"notes": ["Aligned by the mean electrostatic potential, HSE06's valence-band top lies 0.20 eV below r²SCAN+rVV10's, and its conduction-band bottom 0.18 eV above r²SCAN+rVV10's, whose gap is 1.40 eV with the supercell's settings. These values leave out spin–orbit coupling, which narrows the ground state's gap by 0.10 eV. Unless it is said below, a deep level stays put while those edges move, so its depth changes by that edge's shift.", "The level (+3/+1) takes more than one electron at once, but there the charge +2 lies 0.06 eV higher, so near that a negative U isn't shown. The level (+1/−1) takes more than one electron at once (negative U), and there the charge 0 lies 0.62 eV higher. The level (−1/−3) takes more than one electron at once (negative U), and there the charge −2 lies 0.18 eV higher.", "At a charge of −3, its 4 nearest Se (at first 2.55 to 2.67 Å away) move by up to 0.3 Å outwards and 0.1 Å inwards. At a charge of −1, one Se atom nearby moves 1.2 Å towards the site, and then has 1 Se at 2.38 Å and 1 In at 2.72 Å, while one other Se atom moves 0.8 Å towards the site. At a charge of +1, one Se atom nearby moves 2.9 Å, into the empty site, and then has 3 Se at 2.40 to 2.64 Å. At a charge of +3, one Se atom nearby moves 2.4 Å, into the empty site, and then has 2 Se at 2.39 Å, and 5 atoms have between them formed 3 Se–Se bonds of 2.39 to 2.50 Å.", "At a charge of −3 the defect can capture a hole from the valence-band top, which frees 0.89 eV. The atoms then move, by 10.6 amu^½ Å in mass-weighted distance, and give 0.33 eV to phonons, so the emission peaks at 0.57 eV. Of that relaxation, 0.14 eV is the correction for the cell's size, mostly for the ions' polarisation beyond it. The motion and its forces are only those within the cell. By the forces that set off that motion, the phonons' mean energy is 13 meV, and so the Huang–Rhys factor is 26. That makes the band 0.15 eV wide at half its height in the cold, and 0.31 eV at 300 K. The two states' parabolas cross 0.25 eV up, which is the classical barrier to capture without light. Any error in HSE06's gap passes into these energies. This capture is at the level (−2/−3), 0.89 eV above the valence-band top and 0.89 eV below the conduction-band bottom. That isn't among the levels above, since the state at a charge of −2 misses being stable by 0.18 eV where it comes nearest. In that state, with one unpaired electron and 86% of the atoms' spin on two Se, its 4 nearest Se (at first 2.55 to 2.67 Å away) move by up to 0.3 Å outwards and 0.6 Å inwards. Stiff modes rule the phonons' mean energy, so the Huang–Rhys factor is a lower bound. In our tests in GaN, this method's emission peaks were 0.15 to 0.9 eV too low.", "At a charge of −1 or above, the vacancy's holes can bond the anions around it in many ways. So further starting structures brought those anions together, or moved one towards the empty site. The most promising new structures, if any, were also relaxed in r²SCAN+rVV10, and count where it finds them clearly lower. A still lower one isn't ruled out. That near the valence-band top, and at so high a charge, (+3/+1) may not lie in the gap at all, given the error of the correction for the cell's size.", "With the Fermi level less than 0.35 eV below the conduction-band bottom its energy is below zero, so it would form until it had pushed the Fermi level back.", "At a charge of +1 it has in effect become Se on In's site beside a vacancy of Se. No barrier to that change was calculated, so a plain vacancy may persist, with other levels. Only the nearest neighbours are listed, so longer bonds may be left out.", "The remaining notes are on the crystal's structure and ground state.", "Spin–orbit coupling narrows the gap in r²SCAN+rVV10 little, if at all. In our tests on such compounds of Pb, Bi or Po, that gap was typically 20 to 30% narrower than HSE06's, which may itself be too wide."]}, "run_times": {"this_property": ["Our DFT code, r²SCAN single point, 2 runs (18 atoms): 53 s (20 k-points) and 2.5 min (80 k-points) on 4 vCPUs (Intel Xeon).", "Our DFT code, r²SCAN single point with band energies (18 atoms, 20 k-points, bands at 48 k-points): 37 s on 16 vCPUs (AMD EPYC).", "Our DFT code, r²SCAN single point with band energies, 3 runs (18 atoms): from 70 s (20 k-points, bands at 6 k-points) to 82 s (60 k-points, bands at 4 k-points) on 4 vCPUs (Intel Xeon), summing to 3.9 min.", "Our DFT code, HSE06 single point with band energies (18 atoms, 24 k-points, bands at 1 k-point): 3.5 min on 32 vCPUs (AMD EPYC).", "Our DFT code, r²SCAN DFPT Γ-point phonons, permittivity and Born charges with their ground state (18 atoms, 40 k-points, further k-points of its own for the field's response): 18 min on 4 vCPUs (Intel Xeon 6975P-C).", "pydefect, finite-size charge corrections, 54 runs: 2 to 4 s each on 4 vCPUs, summing to 2.2 min.", "Its runs, timed or not, include those on the perfect crystal, and any on an element, but not those behind its hull of competing phases."]}}